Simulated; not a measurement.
{"formula": "Rh4AuAl5", "space_group": "P4/mmm", "property": "Mössbauer parameters", "of": {"nucleus": "197Au"}, "method": {"name": "r²SCAN", "program": "dft", "known_error": "Those of linear gold(I) were 11 to 38% too small, and those of square-planar gold(III) up to 1.9 mm/s off, most of all where the measured one is near zero."}, "notes": ["Spin–orbit coupling is left out, which can move the gradients at and beside Au. In our tests it moved some heavy elements' by next to nothing, and Bi's in Bi₂Se₃ by over half.", "The line was fitted to shifts from −1.47 to +2.45 mm/s, so one outside that range may be further off."], "values": {"sites": {"Au": {"isomer_shift_mm_per_s": null, "quadrupole_splitting_mm_per_s": 0.76, "Vzz_1e21_V_per_m2": 7.21, "asymmetry": 0, "Vzz_axis": "along c"}}}, "structure": {"cell": {"a": 2.976, "c": 15.559}, "sites": [["Rh", "2g", 0, 0, 0.2102], ["Rh", "2g", 0, 0, 0.404], ["Au", "1a", 0, 0, 0], ["Al", "1d", 0.5, 0.5, 0.5], ["Al", "2h", 0.5, 0.5, 0.115], ["Al", "2h", 0.5, 0.5, 0.3071]], "relaxed_in": "r²SCAN", "starting_structure": "a calculated one from the Alexandria database"}, "ground_state": {"method": "r²SCAN", "program": "dft", "energy_above_hull_meV_per_atom": 34, "magnetic_order": "none"}, "notes_on_the_results": {"notes": ["The parameters are for atoms at rest. Velocities are for the γ ray of 77.3 keV. The splitting has the sign of eQVzz, for the ground level's tabulated quadrupole moment Q of +547 mb (Stone, IAEA, INDC(NDS)-0833, 2021).", "At Au the isomer shift comes out as +3.02 mm/s.", "By Löwdin's projections in the DFT code, Au's d orbitals hold 9.60 electrons, and dxy + dx²−y² − (dxz + dyz)/2 − dz² is +0.02, with z along the axis of Vzz. These counts move charge from anions to cations, so they compare only between sites with like neighbours, and to about 0.03 electron. A positive imbalance makes Vzz more positive, but uneven p orbitals, which aren't counted, often outweigh it.", "The isomer shift is against a source in Pt, from the density at the nucleus by a straight line that is fitted to the measured shifts of 12 sites. It misses those by nearly a fifth of their range, so the shift isn't given as a value."]}, "run_times": {"this_property": ["r²SCAN single point with electric field gradients (10 atoms, 2,904 k-points): 39 s on 4 vCPUs (Intel Xeon).", "r²SCAN single point with electric field gradients on a coarser k-mesh as a check (10 atoms, 1,350 k-points): 82 s on 4 vCPUs (Intel Xeon).", "r²SCAN single point (10 atoms, 676 k-points): 21 s on 4 vCPUs (AMD EPYC).", "Together these used 9.5 vCPU-minutes."]}}